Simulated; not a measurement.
{"formula": "HfNbSnB", "space_group": "P-3m1", "property": "relaxed structure and formation energy", "method": {"name": "r²SCAN", "program": "dft", "known_error": "On alloys and other crystals with few anions or none in our tests, it missed measured formation enthalpies by 0.05 eV per atom and volumes by 1.5% on average. Its competing phases and elements may have used any of our builds. Put on one zero, their energies agreed within 0.13 meV per atom in nine of ten, but about one magnetic run in fifty ended in another state."}, "notes": ["A learned potential took the relaxation's first steps, and DFT finished it. No distortion of lower symmetry was looked for, except any that an order of spins or orbitals brings, so the crystal may be unstable against one.", "The values with spin–orbit coupling rest on a further run, with no atom moved. All the others leave it out.", "The hull is built from a list of measured and predicted phases of these elements, in the same method. Most of those were relaxed by a learned potential and then loosely by DFT, which in a few left the potential's cell as it was.", "In our tests the cohesive energies of 22 transition metals missed by 0.4 eV per atom on average, and a compound carries its elements' errors in proportion.", "The states at the Fermi level are averaged over about 0.1 eV.", "A label such as B1 counts that element's sites, in the structure's order.", "Our list of phases has no other structure of this formula, so none was compared.", "r²SCAN puts grey tin, the reference for Sn, about 0.1 eV per atom too far below white tin, the metal (against the real difference in Mehl et al., arXiv:2010.07168). So a metal's formation energy can be about 0.1 eV too high for each Sn atom, as our fit to measured intermetallics also finds, with a wide scatter. That changes its energy above the hull only where elemental Sn is a competing phase."], "values": {"formation_energy_eV_per_atom": -0.547, "energy_above_hull_meV_per_atom": 79, "cohesive_energy_eV_per_atom": 6.11, "band_gap_eV": 0.0, "states_at_fermi_level_per_eV_per_atom": 0.45, "unenhanced_sommerfeld_coefficient_mJ_per_K2_per_mol_of_atoms": 1.07, "density_g_per_cm3": 9.52, "volume_Å3_per_atom": 17.48, "magnetic_order": "none", "formation_energy_with_spin_orbit_eV_per_atom": -0.548, "band_gap_with_spin_orbit_eV": 0.0, "states_at_fermi_level_with_spin_orbit_per_eV_per_atom": 0.45, "dimensions_of_bonding": 3, "is_polar": false, "nearest_neighbours_Å": {"Nb–B": 2.28, "Hf–B": 2.32, "Nb–Sn": 2.99}, "neighbours": {"Hf": "3 B at 2.32 Å, 3 Sn at 3.09 Å and 9 Hf (3 at 3.20 and 6 at 3.36 Å)", "Nb": "3 B at 2.28 Å, 3 Sn at 2.99 Å and 9 Nb (3 at 3.08 and 6 at 3.36 Å)", "Sn": "3 Nb at 2.99 Å, 3 Hf at 3.09 Å and 6 Sn at 3.36 Å [anticuboctahedron]", "B1": "6 Hf at 2.32 Å [BHf₆ octahedron]", "B2": "6 Nb at 2.28 Å [BNb₆ octahedron, angles 85 to 95°]"}, "lowest_mixture_of_other_formulas": [{"formula": "Hf5Sn3B", "space_group": "P6_3/mcm", "share_of_atoms": 0.435, "formation_energy_eV_per_atom": -0.59, "structure_is_by_analogy": true}, {"formula": "NbB", "space_group": "Cmcm", "share_of_atoms": 0.403, "formation_energy_eV_per_atom": -0.851, "structure_is_from": "the Materials Project"}, {"formula": "HfNb6Sn6", "space_group": "P6/mmm", "share_of_atoms": 0.105, "formation_energy_eV_per_atom": -0.242, "structure_is_by_analogy": true}, {"formula": "Sn", "share_of_atoms": 0.057}], "energy_above_that_mixture_meV_per_atom": 79}, "structure": {"cell": {"a": 3.361, "c": 14.295}, "sites": [["Hf", "2d", "1/3", "2/3", 0.089], ["Nb", "2d", "1/3", "2/3", 0.4163], ["Sn", "2d", "1/3", "2/3", 0.7428], ["B", "1a", 0, 0, 0], ["B", "1b", 0, 0, 0.5]], "relaxed_in": "r²SCAN", "before_relaxation": {"source": "a calculated one from the Open Quantum Materials Database", "space_group": "P-3m1", "cell": {"a": 3.362, "c": 14.398}, "sites": [["Hf", "2d", "1/3", "2/3", 0.0887], ["Nb", "2d", "1/3", "2/3", 0.4164], ["Sn", "2d", "1/3", "2/3", 0.7426], ["B", "1a", 0, 0, 0], ["B", "1b", 0, 0, 0.5]]}}, "notes_on_the_results": {"notes": ["The formation energy is relative to hcp Hf, bcc Nb, grey Sn and α-rhombohedral B.", "No lower state came from starting with parallel or opposed spins."]}, "run_times": {"relaxation_and_ground_state": ["The learned potential PET-MAD, first guess at the structure, which DFT may not use (8 atoms): 10 s on 4 vCPUs (AMD EPYC).", "r²SCAN single point, 8 runs (8 atoms): from 8 s (288 k-points, light settings) to 23 s (324 k-points, spin-polarised, light settings) on 4 vCPUs (AMD EPYC), summing to 1.9 min.", "r²SCAN single point, 3 runs (16 atoms, spin-polarised, light settings): from 11 s (144 k-points) to 19 s (162 k-points) on 16 vCPUs (AMD EPYC), summing to 46 s.", "r²SCAN relaxation (8 atoms, 288 k-points, 9 steps): 30 s on 4 vCPUs (AMD EPYC).", "r²SCAN relaxation (8 atoms, 900 k-points, 5 steps): 18 s on 16 vCPUs (AMD EPYC).", "r²SCAN single point with band energies (8 atoms, 432 k-points, bands at 200 k-points): 12 s on 16 vCPUs (AMD EPYC).", "r²SCAN single point with density of states (8 atoms, 162 k-points, 1,296-point k-mesh for the density of states): 15 s on 4 vCPUs (AMD EPYC).", "r²SCAN+SOC single point with density of states (8 atoms, 162 k-points, 1,296-point k-mesh for the density of states): 22 s on 16 vCPUs (AMD EPYC).", "Together these used 37 vCPU-minutes."]}}